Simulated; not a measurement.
{"formula": "LaFeIrO6", "space_group": "P312", "property": "band gap and magnetic moments under pressure", "method": {"name": "r²SCAN+U (U = 2.5 eV on Fe), from cells of slightly less and more volume with the shape and atoms relaxed, at 0 K", "program": "dft", "known_error": "In our tests of r²SCAN on nine mostly stiff crystals without moments, the gap's dE/d ln V was on average 1.0 eV from the measured one and its dE/dP 7 meV per GPa, though a soft crystal's error per GPa can be many times that, and those tests say nothing of a magnet's slopes."}, "notes": ["The slopes leave out spin–orbit coupling, which can change them.", "The remaining notes are on the crystal's structure and ground state.", "The magnetic orders were compared without spin–orbit coupling, which is strong on Ir, and can change which is lowest.", "r²SCAN+U can choose the wrong magnetic order, or give one to a crystal that really has none."], "caution": "Some of these results are doubtful; see the notes after them.", "values": {"gap_slope_with_pressure_meV_per_GPa": -6.5, "gap_slope_with_log_volume_eV": 0.88, "least_direct_gap_slope_with_log_volume_eV": 1.55, "log_moment_slope_with_log_volume": 0.23, "hydrostatic_bulk_modulus_GPa": 135}, "structure": {"cell": {"a": 5.201, "c": 5.139}, "sites": [["La", "1a", 0, 0, 0], ["Fe", "1d", "1/3", "2/3", 0.5], ["Ir", "1f", "2/3", "1/3", 0.5], ["O", "6l", -0.0116, 0.3651, 0.7093]], "relaxed_in": "r²SCAN+U (U = 2.5 eV on Fe)", "starting_structure": "a guess, made by putting other elements into another crystal's structure, and relaxing or resizing it with learned potentials"}, "ground_state": {"method": "r²SCAN+U", "program": "dft", "energy_above_hull_meV_per_atom": 10, "band_gap_eV": 0.62, "band_gap_with_spin_orbit_eV": 0.55, "magnetic_order": "antiferromagnetic"}, "notes_on_the_results": {"notes": ["With 2% less and more volume (steps of 0.02 in ln V), and the shape and atoms relaxed, in the same magnetic order, the pressure changes by +2.80 and −2.61 GPa, which is a bulk modulus of 135 GPa. Each 1% of volume changes a by 0.22% and c by 0.56%.", "The r²SCAN+U gap changes by −19 meV when squeezed and by +16 meV when stretched, so dE/d ln V is 0.88 eV and dE/dP is −6.5 meV per GPa.", "The least direct gap changes by −32 meV when squeezed and by +30 meV when stretched, so its dE/d ln V is 1.55 eV and its dE/dP is −11.5 meV per GPa.", "The integral of the spin density's size, which is 0.74 μB per atom, changes by −0.47% when squeezed and by +0.44% when stretched, so d ln m/d ln V is 0.23.", "A slope of under 1 eV in the volume is within the method's error, so even its sign is unsure.", "The remaining notes are on the crystal's structure and ground state.", "The crystal has moments on Ir, which has no U, and in our tests on such compounds the gap in r²SCAN+U was typically a third of HSE06's."]}, "run_times": {"this_property": ["r²SCAN+U relaxation in a fixed cell, 5 runs (18 atoms, 196 k-points, spin-polarised): from 13 s (1 step) to 25 s (4 steps) on 16 vCPUs (AMD EPYC), summing to 91 s.", "r²SCAN+U single point with band energies, 3 runs (18 atoms, 196 k-points, spin-polarised): from 15 s (bands at 31 k-points) to 17 s (bands at 33 k-points) on 16 vCPUs (AMD EPYC), summing to 49 s.", "Together these used 37 vCPU-minutes."]}}